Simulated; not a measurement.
{"formula": "LaY3Co", "space_group": "Pm-3m", "property": "Bader charges", "method": {"name": "r²SCAN, with Bader's analysis of the density", "program": "our DFT code", "known_error": "In our tests on over 100 crystals, our DFT code's and VASP's mean charges of an element differed by 0.01 e in the median, and by about 0.3 e at most, in perchlorates, where our DFT code's match a calculation with all the electrons."}, "notes": ["A Bader charge is not an oxidation state: in a salt it's usually smaller, and in an alloy it also counts how the atoms share the space.", "Our own script averages the atoms' charges, and gives any maximum of the density on a bond between two like atoms of a non-metal or metalloid to those atoms.", "Electrons between the atoms, as in an electride, count as an atom's unless the density has a maximum there.", "The remaining notes are on the crystal's structure and ground state.", "r²SCAN puts the magnetic metals Cr, Fe and Co too low in energy beside many of their compounds, so one that has been made can seem unstable, most of all where that element is among its competing phases.", "r²SCAN can give a metal moments that are too large, or that the real one lacks, and can choose the wrong order."], "structure": {"cell": {"a": 5.347}, "sites": [["La", "1a", 0, 0, 0], ["Y", "3c", 0, 0.5, 0.5], ["Co", "1b", 0.5, 0.5, 0.5]], "relaxed_in": "r²SCAN", "starting_structure": "a calculated one from the Alexandria database"}, "values": {"mean_charges_e": {"La": 0.24, "Y": 0.98, "Co": -3.19}, "mean_basin_volumes_Å3": {"La": 39.4, "Y": 24.4, "Co": 40.3}}, "ground_state": {"method": "r²SCAN", "program": "our DFT code", "energy_above_hull_meV_per_atom": 76, "magnetic_order": "antiferromagnetic"}, "notes_on_the_results": {"notes": ["The remaining notes are on the crystal's structure and ground state.", "Another structure of this formula, one from Alexandria in space group C2/m, lies 61 meV per atom below the crystal."]}, "run_times": {"this_property": ["Our DFT code, r²SCAN single point with Bader charges (10 atoms, 7×7×7 k-mesh, spin-polarised): 1.8 min on 4 vCPUs (Intel Xeon)."]}}